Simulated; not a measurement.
{"formula": "TaON", "space_group": "C2/m", "property": "point defect", "of": {"defect": "N vacancy", "site": ["N", "4i", 0.0543, 0, 0.863]}, "method": {"name": "HSE06 supercell at one k-point, with the atoms held where r²SCAN left them after a search in PBEsol, and corrected for its size", "program": "VASP 6.6.1, with our DFT code for the band gap and the permittivities, and pydefect 0.10.1 for the correction", "known_error": "Seven anion vacancies' levels were 0.5 eV from measured ones on average."}, "notes": ["VASP then ran HSE06 on three of the defect's structures and on the perfect cell, with the atoms held. Those are the states that were stable in r²SCAN or might become so, and the hybrid hasn't tested any other charge. The valence-band top is the perfect cell's highest level, moved by r²SCAN's step from its k-point to the true top, and the gap of 3.4 eV is HSE06's by our DFT code. These values leave out spin–orbit coupling, which hardly changes the ground state's gap.", "In such a compound of Ta, HSE06's gap may be too wide as well as too narrow, and the levels' depths err with it.", "The remaining notes are on the crystal's structure and ground state.", "A real form can lie above another if it is made at high pressure or temperature. DFT can also misrank two forms, as r²SCAN puts rutile above anatase, and hcp Co above bcc.", "The gap in r²SCAN is typically 20 to 30% too narrow, by our tests."], "caution": "Some of these results are doubtful; see the notes after them.", "structure": {"cell": {"a": 13.063, "b": 3.857, "c": 6.722, "beta": 107.68}, "sites": [["Ta", "4i", 0.1023, 0, 0.2078], ["Ta", "4i", 0.1885, 0, 0.8049], ["O", "4i", 0.1403, 0, 0.5065], ["O", "4i", 0.3649, 0, 0.7892], ["N", "4i", 0.0543, 0, 0.863], ["N", "4i", 0.2586, 0, 0.1476]], "relaxed_in": "r²SCAN", "starting_structure": "a measured one from the Crystallography Open Database"}, "values": {"host_band_gap_eV": 3.38, "stable_charges": null, "transition_levels": [{"charges": "+3/+1", "above_valence_band_eV": 2.5, "below_conduction_band_eV": 0.87}, {"charges": "+1/0", "above_valence_band_eV": null, "below_conduction_band_eV": null}]}, "ground_state": {"method": "r²SCAN", "program": "our DFT code", "energy_above_hull_meV_per_atom": 42, "magnetic_order": "none"}, "notes_on_the_results": {"notes": ["Charges from +3 to +1 were calculated, in a supercell of 72 atoms whose images lie 9.7 Å apart. There, at one mean-value k-point, away from Γ, VASP relaxed seven defect structures with PBEsol, and then, with r²SCAN, the best at each charge that the defect held. A relaxation stops, often at its first step in the second functional, once it is predicted to gain under 4 meV more in the first or 8 meV in the second, and that gain is counted. One that runs out of steps may have up to 50 meV left. The size correction (after Kumagai and Oba) uses a static permittivity of 31 to 41 by axis. Of two sites it is on the one that is lowest at a charge of +3, by 0.47 eV in PBEsol. Its other charges were started only there, and on another site its levels may differ.", "The study in r²SCAN has these doubts. With the Fermi level at the valence-band top, O on N's site and a distant vacancy of O together cost 1.1 eV less, so there this vacancy may turn into such a pair. A separate search, for the crystal's doping limits, found this defect lower, with a formation energy at the valence-band top of −0.58 eV at a charge of +1, though perhaps on another site. So a stable charge or a level may be missing or wrong here. No charge more negative than +1 was calculated. The defect may rearrange again to take more carriers, so which of those are stable isn't known. The hybrid ran only on its structures, so a level beside a charge of 0 isn't settled here either.", "As the Fermi level rises through the gap, the defect's charge seems to go from +3 to +1, then 0. (+3/+1) lies 2.50 eV above the valence-band top and 0.87 eV below the conduction-band bottom. It takes more than one electron at once, but there the charge +2 lies 0.05 eV higher, so near that a negative U isn't shown. (+1/0) isn't settled: at a charge of 0, its electron might trap itself in so polar a crystal, and no distortion that would trap it was calculated. It isn't known whether the defect can turn negative.", "Counting from the valence-band top, the study from r²SCAN's energies, in the same gap, has (+3/+1) at 2.41 eV; (+1/0) not settled. Not all of that study's levels are settled.", "At a charge of +3, its 3 nearest Ta (at first 1.91 to 2.21 Å away) move by 0.2 to 0.4 Å outwards. At a charge of +1, its 3 nearest Ta (at first 1.91 to 2.21 Å away) move about 0.05 Å outwards.", "The remaining notes are on the crystal's structure and ground state.", "The crystal lies 42 meV per atom above another structure of this formula, a measured one (COD 1525454) in space group P2_1/c."]}, "run_times": {"this_property": ["Our DFT code, r²SCAN single point (12 atoms, 72 k-points): 8 s on 4 vCPUs (AMD EPYC).", "Our DFT code, HSE06 single point with band energies (12 atoms, 72 k-points, bands at 7 k-points): 78 s on 16 vCPUs (AMD EPYC).", "Our DFT code, r²SCAN single point with band energies (12 atoms, 135 k-points, bands at 4 k-points): 10 s on 4 vCPUs (AMD EPYC).", "Our DFT code, r²SCAN DFPT Γ-point phonons, permittivity and Born charges with their ground state (12 atoms, 96 k-points, further k-points of its own for the field's response): 35 s on 16 vCPUs (AMD EPYC).", "pydefect, finite-size charge corrections, 13 runs: 2 to 3 s each on 4 vCPUs, summing to 30 s.", "Its runs, timed or not, include those on the perfect crystal, and the semilocal search for the defect's structures."]}}